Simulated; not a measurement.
{"material": "amorphous SiO₂/largely crystalline HfO₂ with an oxide layer of Y, at 10.9×10¹⁴ cations/cm²", "family": "thinner and thicker dipole layers between amorphous silica and largely crystalline hafnia", "design": {"dopant": "Y", "codopant": null, "share": 50, "cations": 12}, "added_cations_1e14_per_cm2": {"Y": 10.88}, "method": "Learned potentials made this structure. NEP89 quenched the two films, and PET-MAD relaxed them, and then, with every mass set to 25 u, melted the middle of the stack at 5000 K, held it at 3200 K for 4.5 ps, cooled it to 1400 K in 9 ps and then to 100 K, and relaxed it. r²SCAN at 500 eV (PAW, Γ point, dipole correction) then relaxed it for up to 12 steps, towards 0.12 eV/Å. Atoms tagged 0 stayed where the potentials put them, and those tagged 2 moved as one body. The undoped stacks' and crystalline oxides' values were calculated beforehand in the DFT code, with the same PAW files. A threshold shift is the vacuum step of a blank, which is the same stack with a layer of HfO₂, less this stack's. The blank's layer has as many cations as this one. What HSE06 adds to the blank is taken from a blank with eight. No cell was tested for whether bonds still join the silica to the hafnia.", "check_against_measurements": "At this dose the method failed its check. With La, Al and Y, mean shifts from the blank were 0.37 V off, where predicting no shift gives 0.29, though the three came out in the measured order. From the stack with no layer, which wasn't the check's zero, they were 0.20 V off. The measured values were interpolated or scaled from other doses, and the other elements and quantities are unchecked at this one. Measured with Y alone, in other stacks: −0.14 V for 0.1 nm of its oxide, and −0.22 V for 0.7 nm (Zheng et al., IEEE Transactions on Electron Devices, 2022).", "limits": "There is no silicon channel, gate metal or fixed charge, and the layer was put at the interface by hand. The potentials have no explicit long-range electrostatics. PET-MAD's energies favour large dipoles more than r²SCAN's do, so it probably exaggerates differences between layers. The slab's free faces can set its gap. The melt's height is fixed by an assumed volume for each oxide, which the added thickness mostly repeats.", "note": "This is one small glass. Its step scatters from glass to glass by 0.6 to 1.2 V, depending on the layer, so only the mean of many is a prediction. A state's shares are as the DFT code divides it among the atoms, and another division would give other shares.", "zero_of_the_shifts": "The blank only adds HfO₂ to HfO₂, which should shift nothing, yet its vacuum step lies 0.41 ± 0.05 V from that of the stack with no layer, for an unknown cause. So the zero of these shifts is unsure by about that much, and those from the blank were mostly more negative than the measured ones.", "threshold_shift_of_all_cells_V": {"mean": -0.667, "standard_error": 0.079, "cells": 128, "mean_from_the_stack_with_no_layer": -0.257}, "r2SCAN": {"vacuum_step_hafnia_less_silica_eV": -2.317, "slab_gap_eV": 3.89, "highest_filled_state_shares": {"Si": 0.03, "O": 0.95, "Hf": 0.0, "Y": 0.03}, "lowest_empty_state_shares": {"Si": 0.0, "O": 0.4, "Hf": 0.6, "Y": 0.0}, "threshold_shift_V": 0.863, "largest_force_left_eV_per_angstrom": 0.082, "dopants": {"Y": {"effective_coordination_number": 5.27, "oxygen_bond_angstrom": 2.26, "share_of_its_oxygens_on_Si": 0.42, "share_of_its_oxygens_on_Hf": 0.67}}, "Si_O_Si_bridges": 39, "oxygens_on_one_Si": 18, "O_O_bonds": 0}, "structure_from_the_learned_potentials": {"cell_angstrom": [10.5, 10.5, 31.0], "elements": "Si O Si O O O O O O Si O O Si O O O Si O O O Si O O O Si O O O O O Si O Si Si Si Si Si Si O O O O O Si Si O O O Si O O Si O Si Si O O Si O Si O O O O Si O O O O O Si O O O O Hf O O O O Hf O O Hf O Hf Hf O O O O O Hf O Hf O Hf O Hf Hf Hf O Hf O Hf O Hf O Hf O O Hf O O Hf O Hf O O O O O O Hf Hf Hf Hf O O O O Hf O O O O O O O O O Hf O O O Y O Y O O O O O O Y O Y O O O O O Y O Y Y Y Y O Y Y O Y O", "tags": "110101100111101110000000111110101111000111001001001010011001101110010001122221121222121211112112111212122211222112112211121112211222222211112212111111111111111111111111111111", "positions_angstrom": [[7.861, 5.903, 12.2], [5.674, 8.773, 15.781], [9.562, 9.841, 6.702], [0.18, 8.705, 12.064], [8.583, 8.67, 6.094], [9.328, 5.869, 12.816], [8.934, 2.717, 12.91], [3.155, 3.699, 8.257], [9.185, 4.072, 5.997], [5.284, 6.814, 13.023], [3.57, 0.327, 10.297], [4.47, 3.173, 12.192], [7.787, 8.09, 9.915], [2.905, 9.26, 7.99], [3.374, 8.268, 10.395], [5.744, 3.564, 10.01], [2.792, 9.578, 9.584], [1.441, 1.63, 7.692], [7.373, 2.01, 6.176], [2.531, 6.176, 7.707], [7.741, 3.559, 6.628], [5.068, 5.57, 7.986], [2.299, 7.861, 5.766], [6.284, 1.317, 8.448], [6.268, 7.592, 16.811], [1.562, 2.744, 10.031], [9.33, 8.604, 9.789], [4.864, 3.978, 15.149], [3.978, 0.566, 13.278], [8.574, 0.166, 7.719], [8.172, 1.558, 12.056], [7.752, 3.458, 8.284], [2.519, 6.889, 10.823], [6.891, 2.595, 9.351], [5.502, 4.24, 11.502], [4.486, 5.427, 15.653], [7.122, 0.737, 7.192], [2.515, 6.272, 6.089], [0.587, 4.054, 7.712], [4.44, 6.508, 14.396], [2.26, 6.761, 12.389], [3.221, 5.622, 10.069], [2.121, 0.061, 5.788], [1.067, 1.28, 6.124], [10.32, 10.017, 13.037], [4.037, 5.784, 5.612], [10.129, 0.573, 5.789], [1.217, 9.811, 9.978], [3.575, 5.255, 8.541], [0.416, 9.106, 7.214], [7.049, 4.437, 12.06], [7.108, 8.424, 6.793], [6.888, 6.732, 13.258], [5.492, 5.781, 6.426], [1.964, 9.177, 6.663], [6.877, 9.153, 10.66], [6.732, 1.156, 12.699], [1.657, 3.068, 8.429], [7.347, 8.009, 8.352], [9.781, 2.856, 14.28], [7.792, 6.656, 10.728], [6.373, 9.893, 6.633], [9.431, 1.515, 19.676], [4.857, 8.358, 12.796], [0.272, 8.556, 10.42], [0.985, 2.749, 5.414], [1.237, 5.369, 5.541], [7.861, 1.995, 10.517], [6.233, 7.219, 6.16], [6.572, 4.59, 6.1], [0.334, 4.105, 6.112], [9.202, 0.3, 12.164], [5.81, 8.398, 18.184], [2.366, 8.133, 23.765], [0.603, 3.199, 25.58], [4.115, 7.019, 24.052], [5.86, 5.612, 23.566], [0.368, 9.462, 21.287], [9.369, 7.011, 19.965], [7.619, 0.392, 25.517], [4.154, 7.825, 19.572], [4.111, 3.203, 25.578], [0.609, 0.39, 25.523], [4.108, 1.768, 24.054], [7.948, 9.755, 20.841], [0.615, 7.016, 24.058], [7.987, 2.912, 20.059], [7.606, 3.202, 25.576], [7.439, 4.431, 21.259], [0.677, 6.463, 21.827], [2.411, 6.582, 19.801], [6.173, 1.461, 16.002], [9.357, 4.352, 25.153], [7.747, 10.339, 17.396], [5.768, 5.514, 21.496], [2.353, 0.356, 23.568], [1.358, 1.344, 15.51], [0.482, 5.258, 17.842], [9.422, 0.45, 21.385], [2.357, 4.351, 25.153], [0.77, 7.838, 20.149], [5.858, 2.884, 23.758], [2.568, 5.31, 21.395], [4.107, 5.643, 25.52], [0.605, 1.766, 24.051], [4.121, 8.451, 25.58], [9.209, 5.64, 21.458], [0.657, 1.517, 21.961], [5.86, 4.353, 25.147], [7.614, 8.452, 25.578], [5.865, 8.136, 23.757], [1.656, 6.788, 16.976], [7.873, 7.414, 17.05], [9.358, 5.612, 23.572], [2.123, 0.265, 21.372], [2.19, 3.837, 20.118], [9.368, 9.604, 25.149], [9.368, 8.134, 23.765], [3.925, 1.257, 21.648], [1.523, 2.524, 16.988], [0.646, 0.001, 16.886], [0.619, 8.449, 25.586], [8.403, 3.539, 18.138], [5.736, 10.386, 17.126], [2.369, 10.132, 17.99], [7.61, 1.768, 24.047], [5.868, 9.601, 25.148], [5.646, 6.371, 19.72], [4.046, 6.745, 21.885], [5.862, 0.359, 23.566], [7.606, 5.644, 25.525], [7.614, 7.019, 24.052], [4.111, 0.392, 25.522], [2.356, 2.88, 23.768], [9.363, 0.359, 23.562], [2.351, 5.608, 23.57], [0.619, 8.314, 18.2], [6.155, 2.103, 19.766], [4.333, 4.159, 21.348], [7.51, 6.871, 21.91], [0.609, 5.641, 25.53], [2.366, 9.601, 25.154], [7.815, 1.698, 21.903], [9.357, 2.886, 23.76], [1.048, 7.176, 10.12], [6.029, 0.367, 21.291], [10.311, 6.856, 15.886], [9.577, 8.98, 16.495], [9.865, 9.153, 14.333], [2.573, 9.16, 20.118], [9.801, 4.054, 20.523], [1.993, 7.841, 15.226], [1.185, 0.372, 13.286], [3.105, 0.168, 16.044], [2.477, 1.778, 11.7], [5.355, 8.96, 20.647], [5.313, 10.12, 11.61], [5.715, 6.103, 16.568], [4.952, 5.762, 11.824], [3.146, 5.544, 16.532], [0.886, 2.971, 14.125], [8.971, 3.791, 15.353], [0.455, 7.045, 13.664], [4.319, 0.439, 18.425], [8.201, 1.914, 16.678], [9.067, 5.384, 16.88], [3.627, 9.009, 14.565], [5.257, 2.162, 14.064], [2.008, 1.132, 19.519], [7.332, 7.995, 19.885], [0.591, 3.188, 18.866], [3.197, 8.254, 17.746], [3.929, 2.474, 19.771], [9.706, 1.402, 15.148]]}, "structure_after_r2SCAN": {"cell_angstrom": [10.5, 10.5, 31.0], "elements": "Si O Si O O O O O O Si O O Si O O O Si O O O Si O O O Si O O O O O Si O Si Si Si Si Si Si O O O O O Si Si O O O Si O O Si O Si Si O O Si O Si O O O O Si O O O O O Si O O O O Hf O O O O Hf O O Hf O Hf Hf O O O O O Hf O Hf O Hf O Hf Hf Hf O Hf O Hf O Hf O Hf O O Hf O O Hf O Hf O O O O O O Hf Hf Hf Hf O O O O Hf O O O O O O O O O Hf O O O Y O Y O O O O O O Y O Y O O O O O Y O Y Y Y Y O Y Y O Y O", "tags": "110101100111101110000000111110101111000111001001001010011001101110010001122221121222121211112112111212122211222112112211121112211222222211112212111111111111111111111111111111", "positions_angstrom": [[7.945, 5.81, 12.106], [5.773, 8.682, 15.508], [9.562, 9.841, 6.702], [0.133, 8.596, 11.953], [8.583, 8.67, 6.094], [9.423, 5.727, 12.677], [9.083, 2.68, 12.704], [3.155, 3.699, 8.257], [9.185, 4.072, 5.997], [5.435, 6.812, 12.888], [3.589, 0.382, 10.224], [4.475, 3.202, 12.113], [7.847, 8.059, 9.884], [2.905, 9.26, 7.99], [3.446, 8.324, 10.352], [5.758, 3.531, 9.962], [2.81, 9.626, 9.559], [1.441, 1.63, 7.692], [7.373, 2.01, 6.176], [2.531, 6.176, 7.707], [7.741, 3.559, 6.628], [5.068, 5.57, 7.986], [2.299, 7.861, 5.766], [6.284, 1.317, 8.448], [6.347, 7.537, 16.562], [1.54, 2.765, 10.023], [9.388, 8.532, 9.655], [5.04, 3.954, 14.95], [3.991, 0.551, 13.125], [8.574, 0.166, 7.719], [8.253, 1.512, 11.941], [7.752, 3.458, 8.284], [2.602, 6.947, 10.778], [6.908, 2.578, 9.32], [5.549, 4.225, 11.433], [4.593, 5.38, 15.44], [7.122, 0.737, 7.192], [2.515, 6.272, 6.089], [0.587, 4.054, 7.712], [4.516, 6.487, 14.21], [2.373, 6.895, 12.357], [3.26, 5.637, 10.071], [2.121, 0.061, 5.788], [1.067, 1.28, 6.124], [10.34, 9.91, 12.926], [4.037, 5.784, 5.612], [10.129, 0.573, 5.789], [1.235, 9.807, 9.967], [3.575, 5.255, 8.541], [0.416, 9.106, 7.214], [7.101, 4.362, 11.997], [7.108, 8.424, 6.793], [7.018, 6.655, 13.202], [5.492, 5.781, 6.426], [1.964, 9.177, 6.663], [7.002, 9.148, 10.664], [6.813, 1.145, 12.606], [1.657, 3.068, 8.429], [7.347, 8.009, 8.352], [9.999, 2.793, 14.026], [7.849, 6.61, 10.666], [6.373, 9.893, 6.633], [9.516, 1.346, 19.26], [5.031, 8.349, 12.637], [0.31, 8.516, 10.321], [0.985, 2.749, 5.414], [1.237, 5.369, 5.541], [7.916, 1.944, 10.421], [6.233, 7.219, 6.16], [6.572, 4.59, 6.1], [0.334, 4.105, 6.112], [9.265, 0.244, 12.06], [5.859, 8.338, 17.921], [2.428, 7.925, 23.356], [0.665, 2.992, 25.171], [4.177, 6.812, 23.643], [5.922, 5.405, 23.157], [0.427, 9.302, 20.952], [9.471, 6.822, 19.576], [7.681, 0.185, 25.108], [4.25, 7.647, 19.301], [4.173, 2.996, 25.17], [0.671, 0.183, 25.114], [4.17, 1.561, 23.645], [8.025, 9.618, 20.361], [0.677, 6.809, 23.65], [8.06, 2.735, 19.674], [7.669, 2.995, 25.167], [7.514, 4.251, 20.862], [0.745, 6.278, 21.464], [2.458, 6.396, 19.418], [6.206, 1.42, 15.79], [9.419, 4.144, 24.744], [7.81, 10.245, 17.043], [5.843, 5.318, 21.087], [2.415, 0.148, 23.16], [1.55, 1.179, 15.248], [0.553, 5.075, 17.557], [9.485, 0.281, 20.972], [2.419, 4.144, 24.745], [0.852, 7.679, 19.858], [5.921, 2.676, 23.35], [2.632, 5.108, 20.99], [4.169, 5.436, 25.111], [0.667, 1.558, 23.642], [4.183, 8.244, 25.171], [9.282, 5.447, 21.055], [0.711, 1.358, 21.568], [5.922, 4.146, 24.739], [7.676, 8.244, 25.169], [5.927, 7.928, 23.348], [1.736, 6.637, 16.772], [7.938, 7.345, 16.913], [9.42, 5.404, 23.164], [2.198, 0.117, 21.006], [2.247, 3.638, 19.747], [9.43, 9.397, 24.74], [9.43, 7.926, 23.356], [3.994, 1.107, 21.276], [1.844, 2.399, 16.677], [0.766, -0.093, 16.614], [0.682, 8.241, 25.177], [8.428, 3.406, 17.785], [5.772, 10.3, 16.827], [2.454, 9.926, 17.712], [7.672, 1.56, 23.638], [5.93, 9.394, 24.74], [5.74, 6.193, 19.327], [4.11, 6.551, 21.471], [5.924, 0.152, 23.157], [7.668, 5.437, 25.117], [7.677, 6.812, 23.644], [4.173, 0.185, 25.113], [2.418, 2.672, 23.359], [9.425, 0.151, 23.153], [2.413, 5.4, 23.161], [0.75, 8.242, 17.942], [6.235, 1.943, 19.338], [4.403, 3.984, 20.921], [7.582, 6.679, 21.511], [0.671, 5.433, 25.122], [2.428, 9.394, 24.745], [7.876, 1.512, 21.497], [9.419, 2.679, 23.351], [1.139, 7.165, 10.052], [6.075, 0.197, 20.851], [10.351, 6.771, 15.715], [9.65, 8.876, 16.333], [9.831, 9.056, 14.2], [2.667, 8.967, 19.866], [9.88, 3.869, 20.137], [2.015, 7.737, 15.077], [1.269, 0.147, 13.193], [3.275, -0.022, 15.831], [2.46, 1.838, 11.684], [5.461, 8.734, 20.401], [5.366, 10.137, 11.453], [5.808, 6.044, 16.356], [5.083, 5.778, 11.69], [3.23, 5.422, 16.283], [1.11, 2.806, 13.762], [9.248, 3.75, 15.11], [0.473, 6.968, 13.533], [4.406, 0.249, 18.227], [8.271, 1.8, 16.337], [9.115, 5.29, 16.657], [3.613, 8.86, 14.267], [5.292, 2.12, 13.899], [2.061, 0.95, 19.164], [7.427, 7.812, 19.505], [0.682, 2.985, 18.476], [3.303, 8.068, 17.484], [3.996, 2.307, 19.336], [9.897, 1.356, 14.899]]}, "run_times": ["melt and quench of 2 cells with the learned potential PET-MAD, 64 runs (174 atoms): 2,222 to 5,512 s each on 4 vCPUs (AMD EPYC, Intel Xeon).", "r²SCAN relaxation, 128 runs (174 atoms): 111 to 937 s each on 16 vCPUs (AMD EPYC, Intel Xeon).", "HSE06 single point, 4 runs (174 atoms): 446 to 554 s each on 16 vCPUs (AMD EPYC)."]}